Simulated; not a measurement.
{"formula": "Ho3AuO6", "space_group": "P-1", "property": "electric field gradients and quadrupole couplings", "method": {"name": "r²SCAN", "program": "our DFT code", "known_error": "These runs use's own PAW data, which differ from the ground state's."}, "notes": ["The gradients are for atoms at rest. Vzz is the tensor's principal value of largest size. A coupling is the size of eQVzz/h, for the isotope's tabulated quadrupole moment Q (Stone, IAEA, INDC(NDS)-0833, 2021). A site's number counts its element's sites in the structure's order.", "Spin–orbit coupling is left out, which can move the gradients at and beside Au. In our tests it moved some heavy elements' by next to nothing, and Bi's in Bi₂Se₃ by over half.", "Any hyperfine field from the 4f moments of Ho is left out.", "The remaining notes are on the crystal's structure and ground state.", "Ho is calculated as trivalent, with its 4f electrons held in the core, so their moment and levels are left out. Its PAW file is pslibrary's, regenerated with an added f projector that was set by agreement with VASP.", "The gap in r²SCAN is usually too narrow, but the 4f levels that are left out, above all Pr's and Tb's, can really lie inside a wide gap, and make the real one narrower still.", "The ground state's values with spin–orbit coupling are our DFT code's without it, plus the changes that VASP finds in r²SCAN, since our DFT code can't add it with our PAW files that hold 4f electrons in the core."], "values": {"sites": {"Ho1": {"Vzz_1e21_V_per_m2": null}, "Ho2": {"Vzz_1e21_V_per_m2": null}, "Au": {"Vzz_1e21_V_per_m2": 12.3, "asymmetry": 0.57, "Vzz_axis": "at 84° to its shortest bond (to O)", "isotope": "197Au", "quadrupole_coupling_size_MHz": 163, "highest_NQR_line_MHz": 85.9}, "O1": {"Vzz_1e21_V_per_m2": 12.7, "asymmetry": 0.12, "isotope": "17O", "quadrupole_coupling_size_MHz": 7.89, "highest_NQR_line_MHz": 2.36}, "O2": {"Vzz_1e21_V_per_m2": 12.8, "asymmetry": 0.2, "isotope": "17O", "quadrupole_coupling_size_MHz": 7.9, "highest_NQR_line_MHz": 2.35}, "O3": {"Vzz_1e21_V_per_m2": -1.64, "asymmetry": 0.45, "isotope": "17O", "quadrupole_coupling_size_MHz": 1.01, "highest_NQR_line_MHz": 0.294}}}, "structure": {"cell": {"a": 3.548, "b": 5.501, "c": 6.977, "alpha": 89.87, "beta": 77.18, "gamma": 88.74}, "sites": [["Ho", "1a", 0, 0, 0], ["Ho", "2i", 0.3884, 0.5313, 0.2638], ["Au", "1b", 0, 0, 0.5], ["O", "2i", 0.1289, 0.2017, 0.7128], ["O", "2i", 0.165, 0.6842, 0.6069], ["O", "2i", 0.4776, 0.2562, 0.0288]], "relaxed_in": "r²SCAN", "starting_structure": "a calculated one, made by putting other elements into a structure from the Materials Project or the Crystallography Open Database and relaxing it with the learned potential PET-OMat"}, "ground_state": {"method": "r²SCAN", "program": "our DFT code", "energy_above_hull_meV_per_atom": 0, "magnetic_order_without_4f_moments": "none"}, "notes_on_the_results": {"notes": ["In 10²¹ V/m², Vzz comes out as +33.2 (asymmetry 0.10) at Ho1 and −6.62 (asymmetry 0.32) at Ho2. That isn't given as a value, since the 4f electrons are frozen as a round shell, which leaves out their own gradient.", "By Löwdin's projections in our DFT code, Au's d orbitals hold 9.01 electrons, and dxy + dx²−y² − (dxz + dyz)/2 − dz² is −0.67, with z along the axis of Vzz. These counts move charge from anions to cations, so they compare only between sites with like neighbours, and to about 0.03 electron. A positive imbalance makes Vzz more positive, but uneven p orbitals, which aren't counted, often outweigh it.", "The gradient at Au is less sure than the known error says. Those of linear gold(I) were 11 to 38% too small, and those of square-planar gold(III) up to 1.9 mm/s off, most of all where the measured one is near zero."]}, "run_times": {"this_property": ["Our DFT code, r²SCAN single point with electric field gradients (10 atoms, 330 k-points): 60 s on 4 vCPUs (Intel Xeon).", "Our DFT code, r²SCAN single point (10 atoms, 330 k-points): 16 s on 16 vCPUs (Intel Xeon).", "Together these used 8.3 vCPU-minutes."]}}